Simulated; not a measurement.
{"formula": "MoTe2", "space_group": "P-6m2", "property": "shifts of the vibrations at Γ with pressure", "method": {"name": "harmonic modes at Γ, from force constants by displacements in r²SCAN+rVV10, in cells with 2% less and more volume, with the shape and atoms relaxed", "program": "The DFT code, with our own scripts for the modes and their slopes", "known_error": "In our tests on 14 insulators without moments, half of 62 measured slopes, all under 10 cm⁻¹ per GPa, were met within 0.4, and nine in ten within 1.1."}, "notes": ["A Grüneisen parameter is −d ln ν/d ln V, and a slope is that times the frequency over the bulk modulus, both at zero pressure and 0 K.", "Under 50 cm⁻¹ neither a Grüneisen parameter nor a slope counts as a value, since a small error in the forces can change them much.", "In our tests, two codes' Grüneisen parameters differed by up to 0.15 for lines above 170 cm⁻¹, and mostly by up to 0.4 for those from 90 to 150, and none under 90 was compared. For a line near 90 cm⁻¹ that pressure softens fast, they were −5.9 and −4.4.", "Polar modes are taken at their transverse frequencies.", "The values leave out spin–orbit coupling.", "The remaining notes are on the crystal's structure and ground state.", "Without spin–orbit coupling, a narrow gap in r²SCAN+rVV10 of a compound of Sb, Te, Hg or Tl can be too wide as well as too narrow."], "caution": "Some of these results are doubtful; see the notes after them.", "values": {"highest_mode_slope_cm-1_per_GPa": 2.1, "highest_mode_gruneisen_parameter": 0.21, "least_gruneisen_parameter_of_modes_from_50_cm-1": 0.15, "modes": [{"frequency_cm-1": 7, "symmetry": "E″", "allowed_in": "Raman", "gruneisen_parameter": null, "slope_cm-1_per_GPa": null, "kinetic_energy_and_motion": "Te 73%, Mo 27%"}, {"frequency_cm-1": 20, "symmetry": "E′", "allowed_in": "Raman and infrared", "gruneisen_parameter": null, "slope_cm-1_per_GPa": null, "kinetic_energy_and_motion": "Te 73%, Mo 27%"}, {"frequency_cm-1": 27, "symmetry": "A1′", "allowed_in": "Raman", "gruneisen_parameter": null, "slope_cm-1_per_GPa": null, "kinetic_energy_and_motion": "Te 73%, Mo 27%"}, {"frequency_cm-1": 31, "symmetry": "A2″", "allowed_in": "infrared", "gruneisen_parameter": null, "slope_cm-1_per_GPa": null, "kinetic_energy_and_motion": "Te 73%, Mo 27%"}, {"frequency_cm-1": 118, "symmetry": "E″", "allowed_in": "Raman", "gruneisen_parameter": 0.2, "slope_cm-1_per_GPa": 0.7, "kinetic_energy_and_motion": "Te 100%"}, {"frequency_cm-1": 119, "symmetry": "E′", "allowed_in": "Raman and infrared", "gruneisen_parameter": 0.2, "slope_cm-1_per_GPa": 1.0, "kinetic_energy_and_motion": "Te 100%"}, {"frequency_cm-1": 120, "symmetry": "E″", "allowed_in": "Raman", "gruneisen_parameter": 0.3, "slope_cm-1_per_GPa": 1.3, "kinetic_energy_and_motion": "Te 100%"}, {"frequency_cm-1": 175, "symmetry": "A1′", "allowed_in": "Raman", "gruneisen_parameter": 0.24, "slope_cm-1_per_GPa": 1.4, "kinetic_energy_and_motion": "Te 100%"}, {"frequency_cm-1": 175, "symmetry": "A2″", "allowed_in": "infrared", "gruneisen_parameter": 0.23, "slope_cm-1_per_GPa": 1.4, "kinetic_energy_and_motion": "Te 100%"}, {"frequency_cm-1": 177, "symmetry": "A1′", "allowed_in": "Raman", "gruneisen_parameter": 0.44, "slope_cm-1_per_GPa": 2.7, "kinetic_energy_and_motion": "Te 100%"}, {"frequency_cm-1": 238, "symmetry": "E′", "allowed_in": "Raman and infrared", "gruneisen_parameter": 0.22, "slope_cm-1_per_GPa": 1.8, "kinetic_energy_and_motion": "Mo 73%, Te 27%; stretches Mo–Te"}, {"frequency_cm-1": 238, "symmetry": "E″", "allowed_in": "Raman", "gruneisen_parameter": 0.21, "slope_cm-1_per_GPa": 1.7, "kinetic_energy_and_motion": "Mo 73%, Te 27%; stretches Mo–Te"}, {"frequency_cm-1": 238, "symmetry": "E′", "allowed_in": "Raman and infrared", "gruneisen_parameter": 0.22, "slope_cm-1_per_GPa": 1.8, "kinetic_energy_and_motion": "Mo 73%, Te 27%; stretches Mo–Te"}, {"frequency_cm-1": 290, "symmetry": "A2″", "allowed_in": "infrared", "gruneisen_parameter": 0.15, "slope_cm-1_per_GPa": 1.5, "kinetic_energy_and_motion": "Mo 73%, Te 27%; stretches Mo–Te"}, {"frequency_cm-1": 293, "symmetry": "A1′", "allowed_in": "Raman", "gruneisen_parameter": 0.2, "slope_cm-1_per_GPa": 2.0, "kinetic_energy_and_motion": "Mo 73%, Te 27%; stretches Mo–Te"}, {"frequency_cm-1": 293, "symmetry": "A2″", "allowed_in": "infrared", "gruneisen_parameter": 0.21, "slope_cm-1_per_GPa": 2.1, "kinetic_energy_and_motion": "Mo 73%, Te 27%; stretches Mo–Te"}], "bulk_modulus_GPa": 29, "percent_change_of_axes_for_1_percent_of_volume": {"a": 0.15, "c": 0.7}}, "measured": ["Measured on MoTe2 (P63/mmc): bulk modulus 39.41 GPa (powder, synchrotron X-ray diffraction in a diamond anvil cell).", "Measured on MoTe2 (P63/mmc): bulk modulus 39.4 GPa (by x-ray diffraction under pressure, on a powder)."], "structure": {"cell": {"a": 3.54, "c": 22.015}, "sites": [["Mo", "1a", 0, 0, 0], ["Mo", "2h", "1/3", "2/3", 0.3222], ["Te", "2g", 0, 0, 0.2406], ["Te", "2g", 0, 0, 0.4037], ["Te", "2h", "1/3", "2/3", 0.0815]], "relaxed_in": "r²SCAN+rVV10", "starting_structure": "a calculated one from the Alexandria database"}, "ground_state": {"method": "r²SCAN+rVV10", "program": "dft", "energy_above_hull_meV_per_atom": 11, "magnetic_order": "none"}, "notes_on_the_results": {"notes": ["The lowest frequency is too near zero to tell whether the crystal would distort, since for such a vibration a real one under 20 cm⁻¹ can't be told from an imaginary one.", "Its harmonic spectrum, by frozen waves, has a mode of 8i cm⁻¹ at A, so the crystal may distort at 0 K, and all of this is for the undistorted structure.", "The remaining notes are on the crystal's structure and ground state.", "The crystal lies 11 meV per atom above another structure of this formula, a measured one (COD 9009147) in space group P6_3/mmc."]}, "run_times": {"this_property": ["r²SCAN+rVV10 relaxation in a fixed cell, 7 runs (9 atoms, 242 k-points): from 7 s (1 step) to 21 s (5 steps) on 16 vCPUs (AMD EPYC), summing to 90 s.", "r²SCAN+rVV10 finite-difference Γ-point phonons with their ground state, 4 runs (9 atoms): from 2.8 min (162 k-points) to 5.9 min (588 k-points) on 16 vCPUs (AMD EPYC), summing to 19 min.", "Together these used 5.4 vCPU-hours."]}}